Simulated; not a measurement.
{"material": "P-3m1 La₂O₃(0001) on Fm-3m ZrN(100)", "what": "A dielectric film's permittivity, and the inverse capacitance of its ideal interface, calculated in r²SCAN+rVV10", "check_against_measurements": "The interface capacitance from this method failed its check against measurements, so it is only an ideal, abrupt interface's and shouldn't be taken for a real device's. On six measured capacitors it did worse than guessing, being about 60 m²/F too low for two of amorphous Al₂O₃, for which sapphire stood in, and from 7 too low to 9 too high for the others. The permittivities were far better than guessing, but also missed the bars that were set beforehand: the static one through a few crystals with soft modes, and the electronic one narrowly.", "cell": {"method": "Both lattices are from r²SCAN+rVV10 in VASP, and the electrode is strained to fit the film. This is the pair's smallest fit, whose faces needn't be those that would grow. The learned potential PET-MAD, with D3's dispersion, relaxed 32 placings and chose the endings and how the two lie. r²SCAN+rVV10 in our DFT code then relaxed the stack to 0.01 eV/Å, within any symmetry that it nearly had, and with the electrode's last 3 Å held where that potential left it. The DFT runs have no spin. It wasn't searched for unstable modes, and nothing tests whether the two would react.", "film": {"bulk_lattice_lengths_A": [3.924, 3.924, 6.077], "atoms": 100, "thickness_between_outer_atoms_A": 22.9, "plane_at_the_interface_before_relaxing": "5 O"}, "electrode": {"bulk_lattice_lengths_A": [4.58, 4.58, 4.58], "atoms": 60, "thickness_between_outer_atoms_A": 9.2, "plane_at_the_interface_before_relaxing": "6 Zr and 6 N", "strain_in_the_plane": "+4.9% and +1.0%"}, "shortest_distance_across": "2.10 Å, from the electrode's Zr to the film's O"}, "definitions": "The permittivity is along the film's normal. For a film of thickness t, 1/C per area is t/(ε ε₀) plus this one interface's inverse capacitance, and a capacitor's other interface adds its own. t counts from where the film would begin if all its atoms had the density of its middle, and each Å by which that plane is moved into the film adds 11.29/ε m²/F. A negative value only means that the film acts thinner than t. The added oxide thickness is the same quantity in Å of SiO₂. The electrode's imperfect screening is included. A small part of that, the Fermi level's rise within its bands, was worked out from its levels outside the program. Here t counts from 1.47 Å above the electrode's highest atom. Our DFT code's own output counts t from the input's dielectric_boundary, midway between the two sides, and lacks that small part, so it prints another value.", "with_relaxed_ions": {"method": "r²SCAN+rVV10, on 4×3 k-points with 0.15 eV of Gaussian smearing. A charged sheet over the film draws in 3×10¹² electrons per cm², and the values come from a straight line through the potential's change in the film. The ions relax in its field, at 0 K, with the film free along its normal and in shear but clamped in its plane. Constant forces cancel those that the first relaxation left.", "program": "Our DFT code (PAW, 500 eV)", "known_error": "The permittivity was a median of 4% from measurements at room temperature, on 39 crystals, but four of the five measured above 30 came out 18 to 110% too high. The inverse capacitance failed its check, and in trials on about 40 stacks a thicker film, a tighter relaxation or an electrode's finer k-mesh moved it by up to 0.8 m²/F, but for one that then fell into another structure.", "warnings": ["Some of these results are doubtful; see the notes after them."], "errors_from_the_lines_bend_and_any_leak_alone": {"permittivity": 0.3, "inverse_capacitance_m2_per_F": 0.07}, "static_permittivity": 25.1, "inverse_interface_capacitance_m2_per_F": 0.5, "added_oxide_thickness_A": 0.2, "notes_on_the_results": {"warnings": ["The gate stack's results may be inaccurate because the permittivity varies by 1.2% near the middle of the film. Use a thicker film of one material."]}}, "with_frozen_ions": {"method": "r²SCAN+rVV10, on 4×3 k-points with 0.15 eV of Gaussian smearing. A charged sheet over the film draws in 3×10¹² electrons per cm², and the values come from a straight line through the potential's change in the film. The ions are frozen.", "program": "Our DFT code (PAW, 500 eV)", "known_error": "The permittivity was 5% too high on average, against 36 measured crystals. This inverse capacitance wasn't compared with measurements. A k-mesh twice as fine moved it by up to 0.3 m²/F on ten electrodes. VASP repeated it within 0.5 on five of the six stacks that had a value in both codes.", "errors_from_the_lines_bend_and_any_leak_alone": {"permittivity": 0.01, "inverse_capacitance_m2_per_F": 0.09}, "electronic_permittivity": 4.42, "inverse_interface_capacitance_m2_per_F": -0.9, "added_oxide_thickness_A": -0.3}, "bulk_crystal": {"method": "The dielectric response of the film's bulk crystal in r²SCAN+rVV10, along the film's normal, at 0 K and in a fixed cell", "program": "our DFT code", "known_error": "Against measurements, the electronic value was 5% too high on average (41 crystals). The static one was a median of 5% off (43), but up to 60% too high where a mode is soft, and over three times too high in rutile.", "pressure_at_this_lattice_GPa": 0.3, "static_permittivity": 24.9, "electronic_permittivity": 4.42}, "structure": {"about": "As relaxed above. The first 100 atoms are the film's.", "cell_in_the_plane_A": [[0.0, 6.797], [-9.81, -3.398]], "symbols": "O La O La O O La O La O O La O La O O La O La O O La O La O O La O La O O La O La O O La O La O O La O La O O La O La O O La O La O O La O La O O La O La O O La O La O O La O La O O La O La O O La O La O O La O La O O La O La O O La O La O Zr N Zr N Zr N Zr N Zr N Zr N Zr N Zr N Zr N Zr N Zr N Zr N Zr N Zr N Zr N Zr N Zr N Zr N Zr N Zr N Zr N Zr N Zr N Zr N Zr N Zr N Zr N Zr N Zr N Zr N", "positions_A": "-7.86 2.18 40.04; -5.90 1.04 39.43; -7.86 -0.09 37.92; -7.86 2.18 36.44; -5.90 1.04 35.78; -7.86 2.17 34.00; -5.90 1.04 33.34; -7.86 -0.09 31.85; -7.86 2.17 30.36; -5.90 1.04 29.70; -7.86 2.17 27.91; -5.90 1.04 27.25; -7.86 -0.09 25.77; -7.86 2.18 24.28; -5.89 1.06 23.61; -7.87 2.17 21.87; -5.91 1.06 21.17; -7.78 -0.17 19.80; -7.34 2.61 17.92; -5.46 1.16 17.22; -3.94 2.18 40.04; -1.98 1.04 39.43; -3.94 -0.09 37.92; -3.94 2.17 36.44; -1.98 1.04 35.78; -3.94 2.17 34.00; -1.98 1.04 33.34; -3.94 -0.09 31.85; -3.94 2.17 30.35; -1.97 1.04 29.69; -3.93 2.17 27.91; -1.97 1.03 27.25; -3.94 -0.09 25.76; -3.93 2.17 24.26; -1.97 1.02 23.60; -3.90 2.15 21.79; -1.97 1.00 21.19; -3.83 -0.29 19.58; -3.73 2.57 17.86; -1.96 1.09 17.26; -5.90 -1.22 40.04; -3.94 4.44 39.43; -5.90 3.31 37.92; -5.90 -1.22 36.44; -3.94 4.44 35.78; -5.90 -1.22 34.00; -3.94 4.44 33.34; -5.90 3.31 31.85; -5.90 -1.22 30.36; -3.94 4.44 29.69; -5.90 -1.22 27.91; -3.94 4.44 27.25; -5.90 3.31 25.77; -5.90 -1.22 24.28; -3.94 4.42 23.61; -5.89 -1.22 21.87; -3.98 4.45 21.15; -5.97 3.24 19.81; -6.38 -0.79 17.93; -5.30 4.14 17.18; -0.01 2.18 40.04; -7.86 -2.36 39.43; -9.82 -3.49 37.92; -0.01 2.17 36.44; -7.86 -2.36 35.78; -0.01 2.17 34.00; -7.86 -2.36 33.34; -0.01 -0.09 31.85; -0.01 2.17 30.35; -7.86 -2.36 29.70; -0.02 2.17 27.91; -7.86 -2.36 27.25; -0.01 -0.09 25.76; -0.02 2.17 24.26; -7.87 -2.34 23.61; -0.05 2.16 21.79; -7.85 -2.34 21.17; -0.12 6.52 19.59; -0.18 2.57 17.86; -8.26 -2.24 17.23; -1.98 5.57 40.04; -0.01 4.44 39.43; -1.98 3.31 37.92; -1.98 5.57 36.44; -9.82 1.04 35.78; -1.98 5.57 34.00; -0.01 4.44 33.34; -1.98 3.31 31.84; -1.98 5.57 30.35; -0.01 4.44 29.69; -1.97 5.57 27.91; -0.01 4.44 27.25; -1.97 3.29 25.75; -1.97 5.55 24.26; 0.00 4.43 23.61; -1.97 5.55 21.84; -9.78 1.05 21.15; -1.96 3.50 19.47; -1.97 5.83 18.30; -8.42 0.74 17.18; -1.95 4.32 6.17; -3.59 -0.77 6.00; -3.59 -0.77 8.33; -5.22 4.32 8.30; -1.95 4.32 10.57; -3.59 -0.77 10.58; -3.57 -0.78 12.83; -1.95 4.31 12.83; -1.95 4.34 15.03; -3.60 -0.75 15.14; -1.95 0.93 6.17; -3.59 2.63 6.00; -3.59 2.62 8.33; -5.22 0.93 8.30; -1.95 0.93 10.58; -3.59 2.62 10.60; -3.58 2.63 12.85; -1.95 0.93 12.85; -1.96 0.91 15.11; -3.61 2.60 15.16; -5.22 4.32 6.17; -6.86 -0.77 6.00; -6.86 -0.77 8.33; -8.49 -2.47 8.30; -5.22 4.32 10.57; -6.86 -0.77 10.59; -6.84 -0.77 12.83; -5.23 4.32 12.85; -5.17 4.34 15.09; -6.80 -0.77 15.09; -5.22 0.93 6.17; -6.86 2.63 6.00; -6.86 2.62 8.33; -8.49 0.93 8.30; -5.22 0.93 10.57; -6.86 2.63 10.60; -6.88 2.63 12.84; -5.23 0.93 12.85; -5.21 0.93 15.09; -6.92 2.63 15.09; -8.49 -2.47 6.17; -0.32 2.63 6.00; -0.32 2.62 8.33; -1.95 0.93 8.30; -8.50 -2.47 10.57; -0.32 2.62 10.60; -0.32 2.63 12.85; -8.49 -2.47 12.85; -8.51 -2.46 15.08; -0.31 2.60 15.16; -8.49 0.93 6.17; -0.32 6.02 6.00; -0.32 6.02 8.33; -1.95 4.32 8.30; -8.50 0.92 10.57; -0.31 6.03 10.58; -0.34 6.02 12.83; -8.49 0.93 12.85; -8.55 0.94 15.09; -0.31 6.05 15.14"}, "run_times": ["structure search with the learned potential PET-MAD and D3 (160 atoms): 215 s on 16 vCPUs (AMD EPYC).", "r²SCAN+rVV10 relaxation of the stack in our DFT code (160 atoms): 2,604 s on 16 vCPUs (AMD EPYC).", "r²SCAN+rVV10 gating of the stack with frozen ions in our DFT code (160 atoms): 801 s on 32 vCPUs (AMD EPYC).", "r²SCAN+rVV10 gating of the stack with relaxed ions in our DFT code (160 atoms): 7,621 s on 60 vCPUs (Intel Xeon).", "r²SCAN+rVV10 dielectric response of the bulk crystal in our DFT code (5 atoms): 27 s on 16 vCPUs (AMD EPYC)."]}